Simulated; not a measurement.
{"fragment": "NH2", "formula": "H2N", "covered_by": "(Cp)*, 3 in the cell, or 1.7 a nm²", "abbreviations": {"Cp": "cyclopentadienyl, C5H5"}, "face": "Mo(110)", "about": "Part of a network of reactions for the thermal atomic layer deposition of Mo on itself. The slab was cut from the crystal at rev-vdW-DF2's lattice (a = 3.149 Å), and is 6.7 Å thick, with its lowest 50% of atoms held. In rev-vdW-DF2's tests of this slab with Cl, CO and an adatom, a finer k-mesh than the energies' moved an energy of adsorption by up to 0.03 eV (1.5%), a wider cell (where the site was the same) by 0.02 eV (0.8%), and more held layers by 0.02 eV (0.9%), where the percentages are of those energies' mean size. ", "method": "Plane-wave PAW DFT in our DFT code. rev-vdW-DF2 made the structures and vibrations, from starts that learned potentials proposed, and r²SCAN+rVV10, optB88-vdW and RPBE are single points on those structures. optB88-vdW is close kin to rev-vdW-DF2, so their agreement shows little. RPBE has no dispersion, so it binds large fragments too weakly, to the slab and to each other. A star marks what is adsorbed. Energies are electronic, with no zero-point energy unless they say so. PET-MAD ran with D3 dispersion. The slab is Mo100, with its lowest 50 atoms held, in a cell of 1.75 nm² by 22.5 Å, with a dipole correction. Its k-mesh is 2×2 shifted for structures and 3×3 for energies, which are extrapolated from a Gaussian smearing of 0.2 eV. Each energy had a search for lower electronic states. rev-vdW-DF2's also tested for a magnet, and the other methods have spin only where it found one. In a bond or a structure the slab's atoms are marked (s) and the layer's (l), and z is from the slab's highest atom under the layer alone. Atoms count as bonded within 1.22 times the sum of their covalent radii plus 0.1 Å, and hollows of different stacking aren't told apart. Wavenumbers are with the slab held still, so by the reduced mass the stretch of a bond to one of its atoms is too low, by up to about half where that atom is much the lighter. The layer is held still too, so the stretch of a heavy atom's bond to one of its light atoms can be several times too low. The layer's copies are spectators, and whatever the equation names is added to them. Every structure has that same count, which stay whole on the slab but are arranged anew, and its energy is taken against the layer alone, as its own search arranged it, which needn't be the lowest way. What is added can squeeze the spectators into the rest of a small cell, which can cost more than on a wide face at this coverage. Only a metal atom that is added, bare or in a complex, may bond to spectators, and not if one of its ligands is their like. Any other bond to one counts as another species, and so as another step. Whether such a layer would form, or last at a process's temperature, isn't tested here.", "the_layer_alone_in_rev-vdW-DF2": {"copies_by_their_bonds": {"C to 1 Mo; C to 2 Mo (×4)": 3}}, "known_errors": ["Against 9 binding energies of H, O and small molecules on Ru, Rh and Ir, derived from measurements, the mean absolute error was 0.33 eV (29% of the mean size) in rev-vdW-DF2, 0.49 (43%) in r²SCAN+rVV10, 0.33 (29%) in optB88-vdW and 0.29 (25%) in RPBE. In rev-vdW-DF2, all of them were too strong. RPBE's error is mostly that of NH₃ and two alkanes, which it binds too weakly or not at all. In rev-vdW-DF2, 7 differences between them of over 0.2 eV (0.61 on average) were 25% off, and 100% had the right sign. So rev-vdW-DF2 missed our pass mark (0.2 eV and 25%, with differences under 50% off and 85% right in sign). Trends between faces are barely tested. No measured case had a halogen, a precursor or a large ligand, or was on Mo or a compound.", "That check is of clean faces. Among spectators only two values were checked, water's binding among O on Ru and CO's barrier to burning among O on Rh (with 0.44 of a layer, against the measured 0.5), and the mean absolute error was 0.18 eV (20% of the mean size) in rev-vdW-DF2, 0.33 (37%) in r²SCAN+rVV10, 0.18 (21%) in optB88-vdW and 0.27 (30%) in RPBE. These are too few for a pass.", "A lower arrangement may exist. A fragment that is no step's reactant has seldom had such a start.", "Of 161 random states and tops on covered faces, a search twice as long from another seed found one lower by over 0.1 eV for 29 (18%), by 1.12 eV at most, and only a higher one for 25. It found one for 1 of the 2 that had none.", "In 14 random cases with no spin in the narrower cells, VASP's r²SCAN+rVV10 gave the saddles' heights over their two ends within 0.008 eV of this program's on average (1.0% of their mean size), and 0.04 eV at worst."], "search": "The learned potential PET-MAD relaxed 56 starts, and then 32 changes to the lowest. Some were set aside, as it bonded to a spectator (1 start). Another learned potential relaxed the lowest again. DFT relaxed 4 of the proposed structures.", "reaction": "NH3(g) → NH2* + 0.5 H2(g)", "its_energy_eV": {"covered": {"rev-vdW-DF2": -1.16, "r²SCAN+rVV10": -1.22, "optB88-vdW": -1.18, "RPBE": -0.57, "range": "0.65 eV, 63% of their mean size (0.06 eV without RPBE)", "signs": "agree"}, "clean": {"rev-vdW-DF2": -1.24, "r²SCAN+rVV10": -1.3, "optB88-vdW": -1.27, "RPBE": -0.73}}, "rise_from_the_clean_face_eV": {"rev-vdW-DF2": 0.08, "r²SCAN+rVV10": 0.08, "optB88-vdW": 0.09, "RPBE": 0.17, "range": "0.09 eV, 86% of their mean size (0.01 eV without RPBE)", "signs": "agree"}, "in_rev-vdW-DF2": {"bonded": "N to 2 Mo", "bonded_on_the_clean_face": "N to 2 Mo", "bonds_to_the_slab_Å": {"N1–Mo(s)": [2.17, 2.17]}, "own_bonds_Å": {"N1–H2": 1.02, "N1–H3": 1.02}, "bader_charge_e": -0.53, "bader_charges_e": {"N1": -1.21, "H2": 0.34, "H3": 0.34}, "work_function_eV": {"the_layer_alone": 3.71, "with_it": 3.6}, "wavenumbers_cm-1": "144 298 468 596 624 660 1480 3315 3397", "to_the_nearest_spectators_Å": ["H2–H(l) 3.70", "H2–H(l) 4.08", "H2–H(l) 5.05"], "structure_Å": "N1 0.00 0.00 1.68; H2 0.79 0.23 2.29; H3 -0.80 -0.22 2.28; Mo(s) -0.48 1.26 -0.02; Mo(s) 0.50 -1.28 -0.01; H(l) 4.49 0.36 2.40; H(l) 3.01 -3.18 2.52; H(l) 3.11 4.72 2.53"}, "notes": ["Some of the clean face's values are from a cell of another width."], "run_times": ["a search for a fragment's layers with the learned potential PET-MAD (190 atoms): 2,971 s on 16 vCPUs (AMD EPYC).", "anneals by molecular dynamics, and relaxations with a learned potential, and not DFT (130 atoms): 124 s on one shared H100.", "relaxations with a learned potential, and not DFT, 2 runs (130 to 133 atoms): 1 to 2 s each on one shared H100.", "rev-vdW-DF2 relaxation of a slab in our DFT code, 8 runs (130 to 133 atoms): 155 to 754 s each on 16 vCPUs (AMD EPYC, Intel Xeon).", "rev-vdW-DF2 single point on a slab in our DFT code, with a search for lower electronic states, 4 runs (130 to 133 atoms): 72 to 773 s each on 16 vCPUs (AMD EPYC, Intel Xeon).", "a search for a fragment's poses with the learned potential PET-MAD (103 atoms): 84 s on 16 vCPUs (AMD EPYC).", "a search for a fragment's poses among spectators with the learned potential PET-MAD (133 atoms): 248 s on 16 vCPUs (AMD EPYC).", "r²SCAN+rVV10 single point on a slab in our DFT code, with a search for lower electronic states, 2 runs (130 to 133 atoms): 358 to 620 s each on 16 vCPUs (Intel Xeon).", "optB88-vdW single point on a slab in our DFT code, with a search for lower electronic states, 2 runs (130 to 133 atoms): 148 to 299 s each on 16 vCPUs (AMD EPYC, Intel Xeon).", "RPBE single point on a slab in our DFT code, with a search for lower electronic states, 2 runs (130 to 133 atoms): 107 to 157 s each on 16 vCPUs (AMD EPYC, Intel Xeon).", "rev-vdW-DF2 force constants of an adsorbate by finite differences in our DFT code (133 atoms): 1,157 s on 16 vCPUs (Intel Xeon)."]}